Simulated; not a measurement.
{"formula": "BaZnP2O7", "space_group": "P-1", "property": "relaxed structure and ground state", "method": {"name": "r²SCANh", "program": "dft", "in_general": "The crystal is relaxed with density functional theory in a plane-wave PAW code, using r²SCANh, a hybrid of r²SCAN with a tenth of exact exchange, with spin. DFT starts from a learned potential's guess (PET-MAD or PET-OMat) where that lies near the starting structure, and from the starting structure too where the guess goes far. A few collinear magnetic orders are tried wherever a moment survives, and the relaxation keeps the starting symmetry unless such an order lowers it. All this is at 0 K, for perfectly ordered crystals, without zero-point energy, spin–orbit coupling, a Hubbard U or long-range dispersion forces. Here r²SCAN relaxes each crystal first and searches its magnetic orders. r²SCANh then relaxes it again on a coarser k-mesh, and its energy is corrected to the usual mesh by the change that r²SCAN shows between the two. That leaves an error of about 2 meV per atom in an insulator, and up to 20 in a metal. Where both functionals give a crystal no moments and a gap of over 0.15 eV, and r²SCAN shows that the coarser mesh displaces its structure, that is corrected in the same way."}, "values": {"volume_Å3_per_atom": 13.05, "density_g_per_cm3": 4.36, "formation_energy_eV_per_atom": -2.659, "band_gap_eV": 6.26, "least_direct_gap_eV": 6.26, "magnetic_order": "none"}, "structure": {"cell": {"a": 5.302, "b": 7.351, "c": 7.581, "alpha": 102.58, "beta": 92.5, "gamma": 94.16}, "sites": [["Ba", "2i", 0.2016, 0.277, 0.4319], ["Zn", "2i", 0.2002, 0.1116, 0.8946], ["P", "2i", 0.2975, 0.7688, 0.2853], ["P", "2i", 0.2948, 0.6891, 0.8999], ["O", "2i", 0.0688, 0.8855, 0.2971], ["O", "2i", 0.1117, 0.8448, 0.9062], ["O", "2i", 0.2148, 0.5226, 0.7534], ["O", "2i", 0.2702, 0.6282, 0.0898], ["O", "2i", 0.2952, 0.652, 0.4254], ["O", "2i", 0.432, 0.2311, 0.1031], ["O", "2i", 0.4554, 0.1096, 0.7037]], "relaxed_in": "r²SCANh", "starting_structure": "a measured one from the Crystallography Open Database", "before_relaxation": {"space_group": "P-1", "cell": {"a": 5.316, "b": 7.309, "c": 7.579, "alpha": 102.68, "beta": 92.13, "gamma": 94.08}, "sites": [["Ba", "2i", 0.2067, 0.2754, 0.4304], ["Zn", "2i", 0.204, 0.1113, 0.8931], ["P", "2i", 0.2926, 0.7691, 0.2865], ["P", "2i", 0.2939, 0.6866, 0.9006], ["O", "2i", 0.0631, 0.8865, 0.2984], ["O", "2i", 0.1105, 0.8422, 0.9039], ["O", "2i", 0.219, 0.516, 0.7547], ["O", "2i", 0.2679, 0.6269, 0.0913], ["O", "2i", 0.2895, 0.652, 0.4279], ["O", "2i", 0.4336, 0.2314, 0.1021], ["O", "2i", 0.4628, 0.107, 0.7022]]}}, "measured": ["Measured at an unlisted temperature: a = 5.316 Å, b = 7.309 Å, c = 7.579 Å, α = 102.68°, β = 92.13° and γ = 94.08° (Zhurnal Neorganicheskoi Khimii 36, 847, 1991; COD 1535769). The relaxed volume is 0.3% larger. In the measured cell, the relaxed fractional coordinates put every atom within 0.06 Å of its measured place."], "notes_on_the_results": {"notes": ["Relaxed BaZnP₂O₇: space group P-1, 22 atoms in the primitive cell, 13.05 Å³ per atom, 4.36 g/cm³", "Neighbours: Ba has 10 O at 2.69 to 3.18 Å [1 more O at 3.48 Å]. Zn has 5 O (4 at 1.96 to 2.02 and 1 at 2.28 Å) [distorted ZnO₅ square pyramid]. P1 and P2 have 4 O at 1.48 to 1.61 Å. O1 has 1 P at 1.53 Å, 1 Zn at 2.00 Å (P–O–Zn 129°) and 2 Ba at 2.86 and 2.96 Å. O2 has 1 P at 1.55 Å, 2 Zn at 2.01 and 2.28 Å and 1 Ba at 2.92 Å. O3 has 1 P at 1.48 Å and 2 Ba at 2.69 and 3.18 Å. O4 has 2 P at 1.61 Å (125° apart). O5 has 1 P at 1.50 Å and 3 Ba (1 at 2.78, 1 at 2.80 and 1 at 2.93 Å). O6 and O7 have 1 P at 1.52 to 1.53 Å, 1 Zn at 1.96 to 2.02 Å (P–O–Zn 127 to 128°) and 1 Ba at 2.79 to 2.95 Å. The shortest Zn–Zn distance is 3.27 Å, Ba–P 3.42 Å and Ba–Zn 3.80 Å.", "Formation energy: −2.659 eV per atom, from bcc Ba (space group Im-3m), hcp Zn (space group P6_3/mmc), black P (space group Cmce; measured enthalpies usually start from red P or else from white P, which lies higher) and O₂ molecules.", "Magnetism: no moments.", "r²SCAN had relaxed the crystal to 13.11 Å³ per atom.", "Band gap (r²SCANh): 6.26 eV, direct, at Γ. On this structure r²SCAN's gap is 5.30 eV, and direct."]}, "run_times": {"this_calculation": ["The learned potential PET-MAD, first guess at the structure, which DFT may not use (22 atoms): 26 s on 4 vCPUs (Intel Xeon).", "r²SCAN single point, 3 runs (22 atoms): from 10 s (36 k-points, spin-polarised) to 14 s (140 k-points) on 16 vCPUs (AMD EPYC), summing to 37 s.", "r²SCAN single point (22 atoms, 12 k-points): 12 s on 4 vCPUs (AMD EPYC).", "r²SCAN relaxation (22 atoms, 36 k-points, 7 steps): 12 s on 16 vCPUs (AMD EPYC).", "r²SCANh relaxation (22 atoms, 12 k-points, 6 steps): 1.7 min on 16 vCPUs (AMD EPYC).", "r²SCAN single point with band energies (22 atoms, 36 k-points, bands at 100 k-points): 11 s on 16 vCPUs (AMD EPYC).", "r²SCAN single point with band energies (22 atoms, 36 k-points, bands at 7 k-points): 8 s on 4 vCPUs (AMD EPYC).", "r²SCANh single point with band energies (22 atoms, 24 k-points, bands at 1 k-point): 45 s on 16 vCPUs (AMD EPYC).", "Together these used 59 vCPU-minutes."]}}